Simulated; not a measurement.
{"formula": "SrMg4Ge2", "space_group": "P4_2/mnm", "property": "orbital make-up of the electronic states", "method": {"name": "r²SCAN, with Löwdin's projections of the states", "program": "our DFT code", "known_error": "In our tests on 61 crystals, our DFT code and VASP agreed within 0.05 eV on a centre and 1 point on a share nine times in ten, but another choice of orbitals often changes a share by 10 to 60% of itself, and typically moves a centre by 0.1 eV, or by 0.3 for an early metal's d and 0.7 for a metal's p."}, "notes": ["Our DFT code projects the states on free atoms' orbitals, made orthogonal by Löwdin's method, and our own script averages over energy, so counts and shares are approximate.", "A shell's centre is the mean energy of the middle 80% of its filled states, over all its element's atoms, and its marks are the means around their 10% and 90% points. Its count includes its share of the bonds, so a formally empty shell has one too.", "Energies are from the Fermi level, and states are counted down to −17 eV. A shell may have gaps between its marks, so its centre is a mean and needn't be a level. Weight in a distant band can pull a mark far out, and the centre too.", "Densities of states are of both spins, and are converged to about 5%, except beside narrow peaks and in dips. Those at the Fermi level are averaged over about 0.1 eV, so beside a steep edge they take in its tail.", "The empty d shell of Sr is projected on for the shares, and not for the counts.", "The d shell of Sr is wide enough to take in part of the neighbours' states, so its weight at the Fermi level can be too high."], "caution": "Some of these results are doubtful; see the notes after them.", "structure": {"cell": {"a": 8.601, "c": 4.348}, "sites": [["Sr", "2a", 0, 0, 0], ["Mg", "8i", 0.1635, 0.588, 0], ["Ge", "4f", 0.2862, 0.2862, 0]], "relaxed_in": "r²SCAN", "starting_structure": "a calculated one from the Alexandria database"}, "values": {"filled_shells": {"Ge 4s": {"electrons_per_atom": 1.8, "centre_eV": -8.52, "lower_mark_eV": -9.3, "upper_mark_eV": -4.6}, "Ge 4p": {"electrons_per_atom": 4.4, "centre_eV": -2.37, "lower_mark_eV": -4.4, "upper_mark_eV": -0.9}}, "states_at_the_fermi_level_per_eV_per_atom": 0.33, "mean_states_per_eV_per_atom_in_ranges_from_the_fermi_level": {"−1.5 to 0 eV": 0.36, "−0.3 to 0 eV": 0.28, "0 to 0.3 eV": 0.27, "0 to 1.5 eV": 0.33}, "shares_at_the_fermi_level_percent": {"Sr 4d": 24, "Ge 4p": 23, "Ge 4s": 3, "the rest": 51}, "states_at_the_fermi_level_per_eV_per_atom_of_its_element": {"Sr 4d": 0.54, "Ge 4s": 0.029, "Ge 4p": 0.27}}, "ground_state": {"method": "r²SCAN", "program": "our DFT code", "energy_above_hull_meV_per_atom": 34, "magnetic_order": "none"}, "notes_on_the_results": {"notes": ["Within 1.5 eV of the Fermi level the density of states, per eV and atom and averaged over about 0.1 eV, is highest (0.65) at the lower end of that range. Within 1.5 eV of the Fermi level it is lowest (0.19) at +0.40 eV.", "The rest of the states lies in shells that aren't named, such as most elements' outer s, or in no orbital, as between the atoms. At the Fermi level it is so large that the named shells are a poor description. Most metals' empty p shells aren't projected on, so their neighbours' counts and shares take in part of that weight."]}, "run_times": {"this_property": ["Our DFT code, r²SCAN single point with density of states, 2 runs (14 atoms, 128 k-points, 960-point k-mesh for the density of states): 25 to 31 s each on 16 vCPUs.", "Of these, the runs added for the analysis of the shells (methods run: r²SCAN) used 6.7 vCPU-minutes.", "Of these, the runs added for the analysis of the Fermi level (methods run: r²SCAN) used 8.3 vCPU-minutes.", "A calculation may also rest on runs that weren't added for it."]}}